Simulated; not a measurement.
{"formula": "Ta4Nb3Mo", "space_group": "P4/mmm", "property": "orbital make-up of the electronic states", "method": {"name": "r²SCAN, with Löwdin's projections of the states", "program": "our DFT code", "known_error": "In our tests on 61 crystals, our DFT code and VASP agreed within 0.05 eV on a centre and 1 point on a share nine times in ten, but another choice of orbitals often changes a share by 10 to 60% of itself, and typically moves a centre by 0.1 eV, or by 0.3 for an early metal's d and 0.7 for a metal's p."}, "notes": ["Our DFT code projects the states on free atoms' orbitals, made orthogonal by Löwdin's method, and our own script averages over energy, so counts and shares are approximate.", "A shell's centre is the mean energy of the middle 80% of its filled states, over all its element's atoms, and its marks are the means around their 10% and 90% points. Its count includes its share of the bonds, so a formally empty shell has one too.", "Energies are from the Fermi level, and states are counted down to −17 eV. A shell may have gaps between its marks, so its centre is a mean and needn't be a level. Weight in a distant band can pull a mark far out, and the centre too.", "Densities of states are of both spins, and are converged to about 5%, except beside narrow peaks and in dips. Those at the Fermi level are averaged over about 0.1 eV, so beside a steep edge they take in its tail.", "The rest of the states lies in shells that aren't named, such as most elements' outer s, or in no orbital, as between the atoms. Most metals' empty p shells aren't projected on, so their neighbours' counts and shares take in part of that weight.", "These states are calculated without spin–orbit coupling, which would split Ta 5d."], "values": {"filled_shells": {"Ta 5d": {"electrons_per_atom": 3.9, "centre_eV": -1.73, "lower_mark_eV": -3.6, "upper_mark_eV": -0.3}, "Nb 4d": {"electrons_per_atom": 4.3, "centre_eV": -1.7, "lower_mark_eV": -3.6, "upper_mark_eV": -0.3}, "Mo 4d": {"electrons_per_atom": 5.4, "centre_eV": -1.92, "lower_mark_eV": -3.8, "upper_mark_eV": -0.4}}, "states_at_the_fermi_level_per_eV_per_atom": 1.2, "mean_states_per_eV_per_atom_in_ranges_from_the_fermi_level": {"−1.5 to 0 eV": 1.42, "−0.3 to 0 eV": 1.51, "0 to 0.3 eV": 1.0, "0 to 1.5 eV": 0.57}, "shares_at_the_fermi_level_percent": {"Ta 5d": 40, "Nb 4d": 36, "Mo 4d": 10, "the rest": 15}, "states_at_the_fermi_level_per_eV_per_atom_of_its_element": {"Ta 5d": 0.96, "Nb 4d": 1.14, "Mo 4d": 0.98}}, "structure": {"cell": {"a": 3.272, "c": 13.209}, "sites": [["Ta", "2g", 0, 0, 0.1267], ["Ta", "2g", 0, 0, 0.3814], ["Nb", "1c", 0.5, 0.5, 0], ["Nb", "2h", 0.5, 0.5, 0.252], ["Mo", "1d", 0.5, 0.5, 0.5]], "relaxed_in": "r²SCAN", "starting_structure": "a calculated one from the Alexandria database"}, "ground_state": {"method": "r²SCAN", "program": "our DFT code", "energy_above_hull_meV_per_atom": 22, "magnetic_order": "none"}, "notes_on_the_results": {"notes": ["Within 1.5 eV of the Fermi level the density of states, per eV and atom and averaged over about 0.1 eV, is highest (1.79) at −0.35 eV. It stays above half of that from −1.93 to +0.23 eV, which reaches beyond those 1.5 eV. Within 1.5 eV of the Fermi level it is lowest (0.33) at +1.10 eV."]}, "run_times": {"this_property": ["Our DFT code, r²SCAN single point with density of states (8 atoms, 363 k-points, 2,000-point k-mesh for the density of states): 15 s on 16 vCPUs (AMD EPYC)."]}}